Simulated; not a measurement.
{"formula": "Y2ScAgN", "space_group": "P4/mmm", "property": "relaxed structure and formation energy", "method": {"name": "r²SCAN", "program": "dft", "known_error": "On compounds other than oxides and halides in our tests, it missed measured formation enthalpies by 0.06 eV per atom and volumes by 1.6% on average. Its competing phases and elements may have used any of our builds. Put on one zero, their energies agreed within 0.13 meV per atom in nine of ten, but about one magnetic run in fifty ended in another state."}, "notes": ["A learned potential took the relaxation's first steps, and DFT finished it. No distortion of lower symmetry was looked for, except any that an order of spins or orbitals brings, so the crystal may be unstable against one.", "The hull is built from a list of measured and predicted phases of these elements, in the same method. Most of those were relaxed by a learned potential and then loosely by DFT, which in a few left the potential's cell as it was.", "In our tests the cohesive energies of 22 transition metals missed by 0.4 eV per atom on average, and a compound carries its elements' errors in proportion.", "The states at the Fermi level are averaged over about 0.1 eV.", "The formation energy is relative to hcp Y (ferromagnetic in r²SCAN, unlike the real metal; the moments lower that metal by about 40 meV per Y atom), hcp Sc (ferromagnetic in r²SCAN, unlike the real metal; the moments lower that metal by about 40 meV per Sc atom), fcc Ag and N₂ molecules.", "Our list of phases has no other structure of this formula, so none was compared."], "structure": {"cell": {"a": 4.883, "c": 4.275}, "sites": [["Y", "2e", 0, 0.5, 0.5], ["Sc", "1a", 0, 0, 0], ["Ag", "1c", 0.5, 0.5, 0], ["N", "1b", 0, 0, 0.5]], "relaxed_in": "r²SCAN", "before_relaxation": {"source": "a calculated one from the Alexandria database", "space_group": "P4/mmm", "cell": {"a": 4.909, "c": 4.292}, "sites": [["Y", "2e", 0, 0.5, 0.5], ["Sc", "1a", 0, 0, 0], ["Ag", "1c", 0.5, 0.5, 0], ["N", "1b", 0, 0, 0.5]]}}, "values": {"formation_energy_eV_per_atom": -0.93, "energy_above_hull_meV_per_atom": 74, "cohesive_energy_eV_per_atom": 4.92, "band_gap_eV": 0.0, "states_at_fermi_level_per_eV_per_atom": 0.46, "unenhanced_sommerfeld_coefficient_mJ_per_K2_per_mol_of_atoms": 1.09, "density_g_per_cm3": 5.61, "volume_Å3_per_atom": 20.39, "magnetic_order": "none", "dimensions_of_bonding": 3, "is_polar": false, "nearest_neighbours_Å": {"Sc–N": 2.14, "Y–N": 2.44, "Y–Ag": 3.25}, "neighbours": {"Y": "2 N at 2.44 Å (180° apart), 4 Sc at 3.25 Å, 4 Ag at 3.25 Å and 4 Y at 3.45 Å", "Sc": "2 N at 2.14 Å (180° apart), 8 Y at 3.25 Å and 4 Ag at 3.45 Å", "Ag": "8 Y at 3.25 Å and 4 Sc at 3.45 Å [cuboctahedron]", "N": "2 Sc at 2.14 Å (180° apart) and 4 Y at 2.44 Å [NSc₂Y₄ octahedron]"}, "lowest_mixture_of_other_formulas": [{"formula": "Y2Ag", "space_group": "Pnma", "share_of_atoms": 0.6, "formation_energy_eV_per_atom": -0.221, "structure_is_by_analogy": true}, {"formula": "ScN", "space_group": "Fm-3m", "share_of_atoms": 0.4, "formation_energy_eV_per_atom": -2.18, "structure_is_from": "the Materials Project"}], "energy_above_that_mixture_meV_per_atom": 74}, "notes_on_the_results": {"notes": ["No lower state came from starting with parallel spins."]}, "run_times": {"relaxation_and_ground_state": ["The learned potential PET-MAD, first guess at the structure, which DFT may not use (5 atoms): 13 s on 4 vCPUs (AMD EPYC).", "r²SCAN single point, 5 runs (5 atoms): from 7 s (300 k-points, light settings) to 12 s (784 k-points) on 4 vCPUs (AMD EPYC), summing to 50 s.", "r²SCAN relaxation (5 atoms, 360 k-points, 5 steps): 13 s on 4 vCPUs (AMD EPYC).", "r²SCAN single point with band energies (5 atoms, 432 k-points, bands at 210 k-points): 14 s on 4 vCPUs (AMD EPYC).", "Together these used 6.0 vCPU-minutes."]}}